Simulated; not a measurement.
{"formula": "RbCdMnCl5", "space_group": "C2/c", "property": "effective masses", "method": {"name": "r²SCAN+U+rVV10 without spin–orbit coupling or phonons, as the bare bands' conductivity masses, averaged over each edge's carriers at 300 K", "program": "The DFT code and BoltzTraP2 26.3.1"}, "notes": ["A carrier's mass is the harmonic mean over directions.", "The distance to the next band is the least at one k-point, among the states within 0.1 eV of the edge.", "The moments are held in their order, which a real crystal may have lost at 300 K. Another order, even of nearly the same energy, can halve or double a heavy mass.", "Values are capped at 50 mₑ. A heavier mass is only rough, and the interpolation's noise can make it far too light.", "These masses can depend strongly on the U, and with the same U two codes differed by a quarter in one of our tests. Real carriers in such a crystal may hop as small polarons, which are left out.", "The remaining notes are on the crystal's structure and ground state.", "In our tests on five chlorides and bromides, the gap in r²SCAN with a U was up to 1.5 eV too narrow.", "r²SCAN+U+rVV10 can choose the wrong magnetic order, or give one to a crystal that really has none."], "caution": "Some of these results are doubtful; see the notes after them.", "values": {"electron_mass_mₑ": 0.59, "electron_masses_by_direction_mₑ": {"at 11° from c": 0.47, "along b": 0.66, "at 11° from the normal to the bc plane": 0.7}, "electron_density_of_states_mass_mₑ": 0.58, "effective_density_of_conduction_states_at_300_K_per_cm3": 1.1e+19, "distance_to_the_next_conduction_band_of_its_spin_eV": 0.48, "hole_mass_mₑ": 3.6, "hole_masses_by_direction_mₑ": {"at 4° from the normal to the bc plane": 1.5, "at 4° from c": 7.1, "along b": "over 50"}, "hole_density_of_states_mass_mₑ": 4.1, "effective_density_of_valence_states_at_300_K_per_cm3": 2.1e+20, "distance_to_the_next_valence_band_of_its_spin_eV": 0.03}, "structure": {"cell": {"a": 8.716, "b": 11.975, "c": 9.292, "beta": 111.07}, "sites": [["Rb", "4e", 0, 0.3485, 0.25], ["Cd", "4a", 0, 0, 0], ["Mn", "4e", 0, 0.6856, 0.25], ["Cl", "4e", 0, 0.0794, 0.25], ["Cl", "8f", 0.1154, 0.2022, 0.606], ["Cl", "8f", 0.1864, 0.4281, 0.9466]], "relaxed_in": "r²SCAN+U+rVV10 (U = 1.7 eV on Mn)", "starting_structure": "a calculated one from the Alexandria database"}, "ground_state": {"method": "r²SCAN+U+rVV10", "program": "dft", "energy_above_hull_meV_per_atom": 52, "magnetic_order": "antiferromagnetic"}, "notes_on_the_results": {"notes": ["Holes: 1.47 mₑ at 4° from the normal to the bc plane, 7.09 at 4° from c and 180 along b, with a harmonic mean of 3.63. Their density-of-states mass, with all bands and valleys, is 4.07 mₑ. At the edge's own wavevector, the next band of its spin lies 0.15 eV lower. Among the states within 0.1 eV of the edge, that vertical distance falls to about 0.03 eV.", "The magnetic cell is twice as large as the crystal's primitive cell. That folds the bands, so the next band can be the same one, brought from another wavevector."], "on_the_method": {"known_error": "We have no test on magnets or on bands as narrow as its holes', whose masses depend strongly on the functional and the U, and whose real carriers often hop as small polarons."}}, "run_times": {"this_property": ["r²SCAN+U+rVV10 single point with band energies, 7 runs (32 atoms, 48 k-points, spin-polarised): from 23 s (bands at 22 k-points) to 5.8 min (bands at 160 k-points) on 16 vCPUs, summing to 23 min.", "BoltzTraP2, band interpolation and Boltzmann transport (32 atoms, 18 bands, 311 irreducible k-points): 4 s on 4 vCPUs (Intel Xeon).", "Together these used 6.2 vCPU-hours."]}}